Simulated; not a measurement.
{"formula": "La5Pb3I", "space_group": "P6_3/mcm", "property": "magnetic moments under pressure", "method": {"name": "r²SCAN, from cells of slightly less and more volume with the shape and atoms relaxed, at 0 K", "program": "dft", "known_error": "In our tests of r²SCAN on three strongly magnetic metals, the net moment's fall with pressure was within 12% of the measured one in two of them, but three times too small in YFe₂, and in 29 crystals whose d ln m/d ln V was 1 or more, another meta-GGA found no magnetic order in half, and typically differed by a factor of two in the rest."}, "notes": ["The values leave out spin–orbit coupling.", "The remaining notes are on the crystal's structure and ground state.", "r²SCAN can give a metal moments that are too large, or that the real one lacks, and can choose the wrong order."], "caution": "The crystal's structure or ground state is in some doubt; see the notes after the results.", "values": {"log_moment_slope_with_log_volume": 0.31, "hydrostatic_bulk_modulus_GPa": 48.6}, "structure": {"cell": {"a": 9.863, "c": 7.207}, "sites": [["La", "4d", "1/3", "2/3", 0], ["La", "6g", 0.2769, 0, 0.25], ["Pb", "6g", 0.6157, 0, 0.25], ["I", "2b", 0, 0, 0]], "relaxed_in": "r²SCAN", "starting_structure": "a measured one from the Crystallography Open Database"}, "ground_state": {"method": "r²SCAN", "program": "dft", "energy_above_hull_meV_per_atom": 0, "magnetic_order": "ferromagnetic"}, "notes_on_the_results": {"notes": ["With 2% less and more volume (steps of 0.02 in ln V), and the shape and atoms relaxed, in the same magnetic order, the pressure changes by +1.01 and −0.93 GPa, which is a bulk modulus of 48.6 GPa. Each 1% of volume changes a by 0.25% and c by 0.50%.", "The integral of the spin density's size, which is 0.30 μB per atom, changes by −0.62% when squeezed and by +0.64% when stretched, so d ln m/d ln V is 0.31. The net moment doesn't change.", "The remaining notes are on the crystal's structure and ground state.", "Its volume ends 6% larger than in the measured structure from which it began, which is beyond the usual error."]}, "run_times": {"this_property": ["r²SCAN relaxation in a fixed cell, 5 runs (18 atoms, 175 k-points, spin-polarised): from 44 s to 96 s (both of those: 3 steps) on 16 vCPUs, summing to 5.4 min."]}}